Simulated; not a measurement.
{"formula": "K2CaMgSb2", "space_group": "P-4m2", "property": "lattice thermal conductivity", "of": {"temperature_K": 600}, "method": {"name": "the phonons' Boltzmann equation with three-phonon, four-phonon and isotope scattering, and wave-like tunnelling between branches, on forces from r²SCAN+rVV10", "program": "The DFT code, phono3py 4.13 and FourPhonon 1.3, with our own scripts for the force constants", "known_error": "In our test of r²SCAN near 300 K on 7 crystals with such strongly damped phonons, it was typically a factor of 1.4 from the measured value, and mostly too low."}, "notes": ["Ca and Mg are ordered here on sites with like surroundings, over which a real sample may mix them at random. The conductivity is the ordered model's. Scattering by disorder is left out, so the disordered alloy's may be several times lower, above all where it mixes unlike masses.", "The conductivity is a mean over directions, for the perfect lattice as it is at 0 K, whether or not that survives to this temperature.", "The force constants were fitted to the forces in 156 randomly displaced supercells, with Born charges found by perturbation theory with r²SCAN.", "The strongest bonds set the cubic forces' share, which says little of a loosely held atom.", "The carriers' medians are weighted by the heat that each mode carries, and that of the free path needn't be the product of the other two. These medians follow whichever modes still carry the heat, so more scattering can raise them.", "Branches are counted from the lowest at each wavevector.", "The phonons' mesh has 2,025 wavevectors, and a listed mode's share of the heat is that of all its equivalent wavevectors together. The modes nearest Γ also stand for the longer waves that the mesh misses, so their shares, and those of the lowest frequencies, depend on the mesh. The four-phonon rates are sampled at random, so the lifetime and share of a mode that is scattered mostly that way can be far off.", "Tunnelling between branches is in the conductivity, and is left out of the shares of the heat and of the medians.", "Wavevectors q are in the reciprocal axes of the conventional cell.", "The values leave out spin–orbit coupling.", "The remaining notes are on the crystal's structure and ground state.", "The gap in r²SCAN+rVV10 is typically 20 to 30% too narrow, by our tests.", "With spin–orbit coupling a gap in r²SCAN+rVV10 is usually too narrow, so it needn't be nearer the real one than the gap without."], "caution": "Some of these results are doubtful; see the notes after them.", "structure": {"cell": {"a": 5.021, "c": 8.243}, "sites": [["K", "2g", 0, 0.5, 0.3586], ["Ca", "1a", 0, 0, 0], ["Mg", "1b", 0.5, 0.5, 0], ["Sb", "2g", 0, 0.5, 0.7927]], "relaxed_in": "r²SCAN+rVV10", "starting_structure": "a calculated one from the Open Quantum Materials Database"}, "values": {"conductivity_W_per_m_K": 1.0, "conductivity_by_axis_W_per_m_K": {"a": 1.2, "b": 1.2, "c": 0.63}, "isotopically_pure_conductivity_W_per_m_K": 1.0, "conductivity_in_100_nm_grains_W_per_m_K": 0.84, "conductivity_by_axis_within_one_100_nm_grain_W_per_m_K": {"a": 1.0, "b": 1.0, "c": 0.49}, "frequency_below_which_heat_is_carried_in_100_nm_grains_cm-1": {"50%": 45, "90%": 123}, "percent_of_heat_by_the_lowest_three_branches_in_100_nm_grains": 83, "lattice_thermal_diffusivity_mm2_per_s": 0.85, "isochoric_heat_capacity_MJ_per_m3_K": 1.18, "heat_carriers": {"median_free_path_nm": 11, "median_speed_km_per_s": 2.0, "median_lifetime_ps": 5.2, "percent_of_heat_capacity_that_carries_half_the_heat": 1.8}, "frequency_below_which_heat_is_carried_cm-1": {"50%": 40, "90%": 103}, "percent_of_heat_by_frequency_cm-1": {"0 to 20": 21, "20 to 40": 31, "40 to 60": 28, "60 to 80": 8, "80 to 100": 2, "100 to 120": 2, "120 to 140": 1, "140 to 160": 0, "160 to 180": 1, "180 to 200": 2, "over 200": 5}, "percent_of_heat_by_branch": {"1": 28, "2": 30, "3": 28, "4": 1, "5": 1, "6": 0, "7 to 18": 12}, "modes_that_carry_the_most_heat": [{"branch": 3, "at": "q = (1/15, 0, 0)", "equivalent_wavevectors": 4, "frequency_cm-1": 17, "speed_km_per_s": 3.9, "lifetime_ps": 28, "percent_of_heat": 3.3}, {"branch": 3, "at": "q = (1/15, 0, 1/9)", "equivalent_wavevectors": 8, "frequency_cm-1": 22, "speed_km_per_s": 3.4, "lifetime_ps": 16, "percent_of_heat": 2.6}, {"branch": 2, "at": "q = (1/15, 0, 1/9)", "equivalent_wavevectors": 8, "frequency_cm-1": 13, "speed_km_per_s": 2.1, "lifetime_ps": 40, "percent_of_heat": 2.5}, {"branch": 3, "at": "q = (0, 0, 1/9)", "equivalent_wavevectors": 2, "frequency_cm-1": 16, "speed_km_per_s": 3.5, "lifetime_ps": 45, "percent_of_heat": 2.2}, {"branch": 2, "at": "q = (1/15, 1/15, 1/9)", "equivalent_wavevectors": 8, "frequency_cm-1": 17, "speed_km_per_s": 2.3, "lifetime_ps": 26, "percent_of_heat": 1.7}, {"branch": 1, "at": "q = (1/15, 0, 0)", "equivalent_wavevectors": 4, "frequency_cm-1": 8, "speed_km_per_s": 1.9, "lifetime_ps": 59, "percent_of_heat": 1.7}, {"branch": 2, "at": "q = (1/15, 1/15, 0)", "equivalent_wavevectors": 4, "frequency_cm-1": 15, "speed_km_per_s": 2.4, "lifetime_ps": 37, "percent_of_heat": 1.5}, {"branch": 3, "at": "q = (2/15, 1/15, 1/9)", "equivalent_wavevectors": 16, "frequency_cm-1": 40, "speed_km_per_s": 3.4, "lifetime_ps": 5.8, "percent_of_heat": 1.3}], "heat_capacity_weighted_anharmonic_linewidth_percent_of_frequency": 5.6, "that_linewidth_without_four_phonon_scattering_percent": 3.6, "cubic_forces_at_classical_thermal_displacements_percent_of_harmonic": 28, "four_phonon_percent_of_heat_carrying_phonons_scattering": 17, "tunnelling_percent_of_conductivity": 10}, "ground_state": {"method": "r²SCAN+rVV10", "program": "dft", "energy_above_hull_meV_per_atom": 12, "magnetic_order": "none"}, "notes_on_the_results": {"notes": ["The conductivity would be 24% higher without four-phonon scattering, and 1% lower in the relaxation-time approximation.", "Our own correction for the longest sound waves, which phono3py's mesh samples poorly, gives 8% of the conductivity.", "The grains' walls are taken to scatter every phonon. The conductivity in grains includes 0.10 W/(m K) of tunnelling, which was calculated again with the walls' scattering added to the modes' widths. The values by axis within one grain include tunnelling.", "Tunnelling isn't calculated again for the mean values without four-phonon scattering and with one isotope of each element, but is held at 0.10 W/(m K).", "By the fitted force constants, the lowest optical mode at Γ is 76 cm⁻¹, moving the atoms mostly perpendicular to c, with 66% of its kinetic energy on Sb and 33% on K; and the lowest mode of the waves that double the cell, at Z, is 24 cm⁻¹, moving the atoms mostly perpendicular to c, with 72% of its kinetic energy on Sb and 12% on Ca. Under 40 cm⁻¹ the fit can be off by tens of cm⁻¹, and can hide a weak instability. A mode can be low because its atoms are heavy, so these shares needn't show which atom is held most loosely.", "At 600 K its phonons are strongly damped. Heat then also shifts their frequencies, which is left out, and can change the value by a third or more.", "A separate calculation of its harmonic spectrum, by frozen waves, found no imaginary mode at its own wavevectors."]}, "run_times": {"this_property": ["Drawing of randomly displaced supercells: 1 s on 4 vCPUs (AMD EPYC).", "r²SCAN+rVV10 single point, 84 runs: from 4 s (30 atoms, 2×2×2 k-mesh) to 32 s (30 atoms, 18 k-points) on 16 vCPUs, summing to 10 min.", "r²SCAN+rVV10 single point, 76 runs: from 8 s (18 atoms, 12 k-points) to 12 s (24 atoms, 2×2×2 k-mesh) on 4 vCPUs (AMD EPYC), summing to 12 min.", "r²SCAN DFPT permittivity and Born charges with their ground state (6 atoms, 72 k-points, 432-point k-mesh for the density and further k-points of its own for the field's response): 41 s on 4 vCPUs (AMD EPYC).", "phono3py and FourPhonon, phonon Boltzmann transport with three-phonon scattering and randomly sampled four-phonon processes, after a fit of force constants to given forces (6 atoms, 2,025 three-phonon q-points): 4.2 min on 16 vCPUs (AMD EPYC).", "Together these used 4.7 vCPU-hours."]}}